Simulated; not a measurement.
{"material": "rutile TiO₂ with 4 Zn for Ti and 8 Sb for Ti in 12 formula units, in the lowest arrangement found, stress-free", "wanted": "its permittivity, soft modes and gap, as a capacitor's dielectric", "series": ["rutile TiO₂ with n times 1 Zn for Ti and 2 Sb for Ti, in the lowest arrangement found, stress-free: the share changes", "rutile TiO₂ with 4 M for Ti and 8 Sb for Ti in 12 formula units, in the lowest arrangement found, stress-free: M changes", "rutile TiO₂ with 4 Zn for Ti and 8 M for Ti in 12 formula units, in the lowest arrangement found, stress-free: M changes", "rutile TiO₂ with 4 Zn for Ti in 12 formula units, made neutral, in the lowest arrangement found, stress-free: what makes it neutral changes"], "method": "Plane-wave PAW DFT in VASP 6.6.1 (a patched build, r10), at 0 K and without spin, in a neutral periodic cell, Zn₄Sb₈O₂₄. It has a cutoff of 600 eV, mostly the GW potentials, a correction for Pulay stress, and 8 k-points, moved a quarter of a step off Γ. The learned potential PET-MAD relaxed all 28 distinct arrangements of the added and missing atoms. It then searched for distortions from 202 shaken starts, and PBEsol relaxed its lowest minimum. The arrangements had two searches, of which the second and longer favoured symmetric ones, and replaced the first only if PBEsol put it 3 meV per formula unit lower. As the cell repeats, its added Sb and Zn atoms form an endless network of sites under 4.7 Å apart. Each functional relaxed the atoms and the lattice itself, and went on downhill wherever a vibration at Γ was unstable, alone or with a strain, whose stiffness was taken from the learned potential. So only distortions with this cell's period were tried. Force constants are by central differences: along all 105 directions in PBEsol, and along the soft and polar ones (14 in r²SCAN+rVV10 and 14 in the LDA) in the others, with PBEsol's between the rest. Optical permittivities and Born charges are by perturbation theory, which VASP doesn't have for meta-GGAs. So each permittivity that is labelled r²SCAN+rVV10 has that functional's structure and forces, but PBEsol's optical part and Born charges on that structure. For fields of 1 MV/cm, the atoms are relaxed at fixed strain under the field's forces on their zero-field Born charges, with the symmetry that the field leaves. Gaps are on a finer mesh through Γ. A hybrid's is for the r²SCAN+rVV10 structure, as PBEsol's gap there plus the hybrid's change from it on a coarse mesh. The dielectric-dependent hybrid is PBE0 with its share of exact exchange set to 1 over PBEsol's mean optical permittivity there. In r²SCAN+rVV10 the force on an atom of Zn has a numerical ripple as it crosses the real-space grid. That was measured by sliding the whole crystal rigidly, at one k-point, and taken off the force constants, though some of it remains in the structure and in the values in a field. ", "definitions": "Permittivities are relative and at fixed strain, for one domain with classical ions at 0 K, and have no part from moving walls, hopping defects or carriers. a, b and c are the conventional axes of the ideal rutile structure, as this cell deforms them. Where it shears them, values along a, b and c are along the three perpendicular directions that lie nearest to them. A mean is a third of the trace. A numerical range is for every force constant being 0.1 eV/Å² stiffer or softer, and a permittivity is given as over a value where a direction that carries a dipole is too flat to resolve. The permittivity between two fields is the change in electric displacement over the change in field, each applied to the relaxed cell. An axis's soft mode is the lowest transverse vibration that gives at least a tenth of the ions' permittivity along it, or else the one that gives most. Where several give about a tenth, a slight change in the forces can change which that is. A negative frequency is an imaginary one. A polar distortion is one that allows a polarisation which the ions on their ideal sites wouldn't, and may be only a dopant's off-centring. Shifts are from the nearest ideal sites, less the anions' mean shift. Their polarisation has no part from the electrons, and includes that of the atoms that move around a dopant or vacancy, which isn't ferroelectricity. Space groups hold within 0.012 Å, and coordinations are Hoppe's effective ones. A cell's framework is the bonds of the cations on Ti's sites, up to 1.3 times each one's mean length. The cell counts as its phase while it keeps most of the ideal framework's bonds, gains few others, and keeps roughly its shape, so it may be tilted, distorted, or rebuilt around a dopant.", "known_errors": ["Against measurements, where the first method is judged by marks that were set beforehand. In these checks alone, a cell with any polar distortion counts as having a 1/ε of 0, since none of the measured crystals is ferroelectric.", "1/ε of rutile, anatase, SnO₂ and GeO₂ at room temperature, in r²SCAN+rVV10, PBEsol and the LDA: 7 values are off by a mean 27%, 31% and 21%, or with signs −23%, −31% and −19% (mark 20%). That misses.", "1/ε of rutile, titanates and BaZrO₃ under 50 K, in r²SCAN+rVV10, PBEsol and the LDA: 6 values are off by a mean 32%, 49% and 31%, or with signs −27%, −49% and −2.7% (mark 20%). That misses.", "1/ε between undoped oxides or their axes, in r²SCAN+rVV10, PBEsol and the LDA: 20 changes are off by 23%, 24% and 26% of their mean size (mark 50%); the sign is right in 20, 20 and 20 of 20 (mark 80%). That passes. Scored again afterwards, with each polar cell's own permittivity: 20 changes are off by 24%, 26% and 26% of their mean size; the sign is right in 20, 19 and 20 of 20.", "1/ε with doping or alloying, in rutile, perovskites and MgO, where Al in rutile has only a sign, in r²SCAN+rVV10, PBEsol and the LDA: 7 changes are off by 132%, 122% and 136% of their mean size (mark 50%); the sign is right in 8, 5 and 7 of 10 (mark 80%). That misses. Scored again afterwards, with each polar cell's own permittivity: 7 changes are off by 62%, 72% and 63% of their mean size; the sign is right in 8, 6 and 7 of 10.", "SrTiO₃'s permittivity between ±1 MV/cm at room temperature, from a fit that is probably extrapolated, and which of two directions in rutile a field lowers more, in r²SCAN+rVV10, PBEsol and the LDA: 1 value is off by 39%, 54% and 17%, or with signs 39%, 54% and 17% (mark 30%); the sign is right in 1, 1 and 1 of 1 (mark 100%). That misses.", "Undoped oxides' soft modes at room temperature, in r²SCAN+rVV10, PBEsol and the LDA: 11 values are off by a mean 17%, 27% and 15%, or with signs −14%, −27% and −9% (mark 15%). That misses.", "Undoped oxides' lattice constants at room temperature, in r²SCAN+rVV10, PBEsol and the LDA: 12 values are off by a mean 0.2%, 0.3% and 1.2%, or with signs −0.2%, −0.3% and −1.2% (mark 0.5%). That passes.", "Undoped oxides' optical permittivity, which for the first method is PBEsol's on its structure, in r²SCAN+rVV10, PBEsol and the LDA: 7 values are off by a mean 15%, 16% and 15%, or with signs 15%, 16% and 15% (mark 10%). That misses.", "Undoped oxides' gaps, mostly optical ones, in HSE06, the dielectric-dependent hybrid, r²SCAN+rVV10, PBEsol and the LDA: 18 values are off by a mean 8%, 6%, 29%, 42% and 40%, or with signs −2.6%, 3.0%, −29%, −42% and −40% (mark 10%); 11 changes are off by 38%, 20%, 38%, 48% and 43% of their mean size (mark 50%); the sign is right in 10, 11, 10, 9 and 10 of 11 (mark 80%). That passes.", "Undoped rutile TiO₂ is much too soft here. Its permittivity in r²SCAN+rVV10 is about 270 along a and 440 along c, against a measured 90 and 167 at room temperature, and 115 and 251 at 4 K (Samara and Peercy). So it probably turns polar too readily with strain or dopants. In PBEsol even the stress-free crystal distorts, by its vibration at (½, ½, ¼), which the real one doesn't.", "A ferroelectric cell's permittivity is that of one frozen domain. So a dopant or strain that makes it more polar can lower it here, and yet raise it at room temperature, by bringing the Curie point nearer. No such permittivity has a check against measurements.", "A finer k-mesh moved a soft mode's force constant by up to 0.1 eV/Å² in rutile, anatase and SrTiO₃, which is about 3% of a permittivity of 100, and 30% of one of 1,000. Equivalent axes can differ by as much. Four cases were repeated whole on finer meshes, which moved their gaps by under 1%.", "In the first 63 repeats in Quantum ESPRESSO, with other potentials, PBEsol's 1/ε differed by a median 3%. Soft crystals differed more: KTaO₃'s permittivity was about 330 here and 2,500 there, and BaO's 109 and 75.", "A doped cell is one arrangement, and not an average over them. So the arrangement, and the cell's shape, can decide the sign of a change, and of a trend with the share.", "The learned potential slightly favours polar forms. Of the first 135 cells that were searched again from another seed, two ended lower, by 1 and 4 meV per formula unit. "], "doubts": ["Some of these results are doubtful; see the notes after them."], "static_permittivity_along_a_b_c": {"r²SCAN+rVV10": [12.9, 12.9, 10.3], "PBEsol": [14.3, 14.3, 10.9], "LDA": [13.6, 13.6, 10.5]}, "mean_static_permittivity": {"r²SCAN+rVV10": 12.0, "PBEsol": 13.2, "LDA": 12.5}, "optical_permittivity_along_a_b_c": {"PBEsol on the r²SCAN+rVV10 structure": [4.62, 4.62, 4.94], "PBEsol": [4.77, 4.77, 5.08], "LDA": [4.58, 4.58, 4.92]}, "along b (the most polarisable axis in PBEsol)": {"static_permittivity's_numerical_range": {"r²SCAN+rVV10": [12.8, 13.0], "PBEsol": [14.2, 14.5], "LDA": [13.4, 13.7]}, "permittivity_between_fields_of_±1_MV_per_cm": {"r²SCAN+rVV10": 13.0, "PBEsol": 14.3, "LDA": 13.6}, "polarisation_gained_in_each_field_uC_per_cm2": {"r²SCAN+rVV10": [1.07, 1.07], "PBEsol": [1.18, 1.18], "LDA": [1.11, 1.11]}, "energy_stored_in_each_field_J_per_cm3": {"r²SCAN+rVV10": [0.54, 0.54], "PBEsol": [0.6, 0.6], "LDA": [0.56, 0.56]}}, "soft_mode_along_a_b_c_per_cm": {"r²SCAN+rVV10": [182, 182, 459], "PBEsol": [170, 170, 440], "LDA": [179, 179, 453]}, "its_share_of_the_ions'_permittivity": {"r²SCAN+rVV10": [0.21, 0.21, 0.85], "PBEsol": [0.24, 0.24, 0.86], "LDA": [0.24, 0.24, 0.86]}, "the_cell's_lowest_and_highest_optical_vibration_per_cm": {"PBEsol": [86, 755]}, "gap_eV": {"r²SCAN+rVV10": 1.64, "PBEsol": 0.79, "LDA": 1.06, "HSE06": 2.8, "dielectric-dependent hybrid": 3.14}, "dielectric-dependent_hybrid's_share_of_exact_exchange": 0.212, "space_group": {"r²SCAN+rVV10": "P4_2/mnm", "PBEsol": "P4_2/mnm", "LDA": "P4_2/mnm"}, "a_b_c_A": {"r²SCAN+rVV10": [4.672, 4.672, 3.1], "PBEsol": [4.695, 4.695, 3.112], "LDA": [4.646, 4.646, 3.091]}, "angles_deg": {"r²SCAN+rVV10": [90.0, 90.0, 90.0], "PBEsol": [90.0, 90.0, 90.0], "LDA": [90.0, 90.0, 90.0]}, "volume_per_formula_unit_A3": {"r²SCAN+rVV10": 33.83, "PBEsol": 34.3, "LDA": 33.36}, "what_explains_them_in_r²SCAN+rVV10": {"by_element": {"Sb": {"mean_bond_A": 1.99, "shortest_bond_A": 1.982, "coordination": 6.0, "largest_shift_A": 0.01, "mean_PBEsol_born_charge_along_a_b_c_e": [4.81, 4.81, 5.16]}, "Zn": {"mean_bond_A": 2.068, "shortest_bond_A": 2.051, "coordination": 6.0, "largest_shift_A": 0.0, "mean_PBEsol_born_charge_along_a_b_c_e": [2.39, 2.39, 2.65]}, "O": {"largest_shift_A": 0.06, "mean_PBEsol_born_charge_along_a_b_c_e": [-2.0, -2.0, -2.16]}}, "framework's_bonds": {"ideal": 72, "lost": 0, "new": 0}, "valence_edge": {"over_the_mean_potential_at_the_oxygen_cores_eV": 122.73, "elements'_shares": {"O": 0.72, "Zn": 0.24}}, "conduction_edge": {"over_the_mean_potential_at_the_oxygen_cores_eV": 124.37, "elements'_shares": {"Sb": 0.46, "O": 0.44, "Zn": 0.11}}}, "changes": {"from": "rutile TiO₂, stress-free", "1000 over the mean static permittivity": {"r²SCAN+rVV10": 79.9, "PBEsol": 73.7, "LDA": 75.6, "methods_agree_on_the_sign": "yes"}, "the permittivity between fields of ±1 MV/cm along the most polarisable axis": {"r²SCAN+rVV10": -291.0, "PBEsol": -400.7, "LDA": -258.4, "methods_agree_on_the_sign": "yes"}, "the gap, in eV": {"r²SCAN+rVV10": -0.57, "PBEsol": -1.08, "LDA": -0.78, "HSE06": -0.6, "dielectric-dependent hybrid": 0.14, "methods_agree_on_the_sign": "no"}}, "r²SCAN+rVV10_structure": {"cell_A": [[4.672, 4.672, 0.0], [4.672, -4.672, 0.0], [0.0, 0.0, -9.3]], "fractional_positions": {"Sb": "0.0000 0.5000 0.8323; 0.0000 0.5000 0.1677; 0.5000 0.0000 0.8323; 0.0000 0.0000 0.6677; 0.0000 0.0000 0.3323; 0.5000 0.0000 0.1677; 0.5000 0.5000 0.6677; 0.5000 0.5000 0.3323", "Zn": "0.0000 0.5000 0.5000; 0.5000 0.0000 0.5000; 0.0000 0.0000 0.0000; 0.5000 0.5000 0.0000", "O": "0.0000 0.1991 0.8271; 0.0000 0.8009 0.8271; 0.1991 0.5000 0.6729; 0.0000 0.1895 0.5000; 0.0000 0.8105 0.5000; 0.1991 0.5000 0.3271; 0.0000 0.1991 0.1729; 0.0000 0.8009 0.1729; 0.1895 0.5000 0.0000; 0.5000 0.3009 0.8271; 0.3009 0.0000 0.6729; 0.6991 0.0000 0.6729; 0.5000 0.3105 0.5000; 0.3009 0.0000 0.3271; 0.6991 0.0000 0.3271; 0.5000 0.3009 0.1729; 0.3105 0.0000 0.0000; 0.6895 0.0000 0.0000; 0.5000 0.6991 0.8271; 0.5000 0.6895 0.5000; 0.5000 0.6991 0.1729; 0.8009 0.5000 0.6729; 0.8009 0.5000 0.3271; 0.8105 0.5000 0.0000"}}, "notes_on_the_results": {"doubts": ["In PBEsol the gap is under 1 eV, where a functional's error in it weighs heavily on the permittivity."]}, "run_times": ["a search with the learned potential PET-MAD, 3 runs (36 atoms): 142 to 242 s each on 16 vCPUs (AMD EPYC).", "a search with the learned potential PET-MAD, 3 runs (36 atoms): 165 to 267 s each on 32 vCPUs (AMD EPYC, Intel Xeon).", "PBEsol relaxation in VASP, 9 runs (36 atoms): 286 to 645 s each on 32 vCPUs (AMD EPYC).", "PBEsol forces on displaced atoms in VASP, 13 runs (36 atoms): 1,122 to 7,765 s each on 32 vCPUs (AMD EPYC, Intel Xeon).", "r²SCAN+rVV10 relaxation in VASP, 5 runs (36 atoms): 817 to 2,151 s each on 32 vCPUs (AMD EPYC).", "PBEsol permittivity and Born charges by perturbation theory in VASP, 3 runs (36 atoms): 1,228 to 6,493 s each on 32 vCPUs (AMD EPYC, Intel Xeon).", "r²SCAN+rVV10 forces on displaced atoms in VASP, 12 runs (36 atoms): 1,058 to 2,376 s each on 32 vCPUs (AMD EPYC, Intel Xeon).", "r²SCAN+rVV10 forces on a crystal that slides across the grid in VASP, 5 runs (36 atoms): 754 to 2,563 s each on 16 vCPUs (AMD EPYC, Intel Xeon).", "r²SCAN+rVV10 relaxation under constant forces in VASP (36 atoms): 900 s on 32 vCPUs (AMD EPYC).", "r²SCAN+rVV10 levels on a fine mesh in VASP (36 atoms): 548 s on 32 vCPUs (Intel Xeon).", "PBEsol relaxation under constant forces in VASP (36 atoms): 235 s on 32 vCPUs (AMD EPYC).", "PBEsol levels on a fine mesh in VASP, 4 runs (36 atoms): 388 to 501 s each on 32 vCPUs (AMD EPYC).", "LDA relaxation in VASP, 3 runs (36 atoms): 297 to 794 s each on 32 vCPUs (AMD EPYC, Intel Xeon).", "LDA forces on displaced atoms in VASP, 5 runs (36 atoms): 476 to 1,420 s each on 32 vCPUs (AMD EPYC, Intel Xeon).", "LDA permittivity and Born charges by perturbation theory in VASP (36 atoms): 1,547 s on 32 vCPUs (AMD EPYC).", "LDA relaxation under constant forces in VASP (36 atoms): 219 s on 32 vCPUs (Intel Xeon).", "LDA levels on a fine mesh in VASP (36 atoms): 290 s on 32 vCPUs (AMD EPYC).", "HSE06 single point in VASP, 3 runs (36 atoms): 1,210 to 1,983 s each on 32 vCPUs (AMD EPYC, Intel Xeon).", "dielectric-dependent hybrid single point in VASP (36 atoms): 1,989 s on 32 vCPUs (AMD EPYC)."]}